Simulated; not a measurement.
{"material": "amorphous SiO₂/largely crystalline HfO₂ with an oxide layer of 50% Al and 50% Tm", "family": "dipole layers between amorphous silica and largely crystalline hafnia", "design": {"dopant": "Tm", "codopant": "Al", "share": 50}, "added_cations_1e14_per_cm2": {"Al": 3.63, "Tm": 3.63}, "method": "Learned potentials made this structure. NEP89 quenched the two films, and PET-MAD relaxed them, and then, with every mass set to 25 u, melted the middle of the stack at 5000 K, held it at 3200 K for 4.5 ps, cooled it to 1400 K in 9 ps and then to 100 K, and relaxed it. r²SCAN in our DFT code at 500 eV (PAW, Γ point, dipole correction) then relaxed it for up to 12 steps, towards 0.12 eV/Å. Atoms tagged 0 stayed where the potentials put them, and those tagged 2 moved as one body. The undoped stacks' and crystalline oxides' values were calculated beforehand in our DFT code, with the same PAW files. A threshold shift is the vacuum step of a blank, which is the same stack with a layer of HfO₂, less this stack's. The learned potential is poor for open 4f shells, so it melted Lu in place of Tm, and only the DFT relaxation tells the two apart. There Tm is trivalent, with its 4f electrons held in the core, so their levels are left out of the gap.", "check_against_measurements": "This method missed its check: for six elements, differences between mean shifts were 0.32 V off, where 0.25 was allowed and predicting no change gives 0.44. That supports a large change's direction, and not its size. The other quantities are unchecked. Measured with Al alone, in other stacks: +40 mV for each 10¹⁴/cm² (Suarez-Segovia et al., IEEE Electron Device Letters), and +0.12 V for 0.56 nm of its oxide (Zheng et al., IEEE Transactions on Electron Devices, 2022). No measured shift was compared for Tm.", "limits": "There is no silicon channel, gate metal or fixed charge, and the layer was put at the interface by hand. The potentials have no explicit long-range electrostatics. PET-MAD's energies favour large dipoles more than r²SCAN's do, so it probably exaggerates differences between layers. The slab's free faces can set its gap. The melt's height is fixed by an assumed volume for each oxide, which the added thickness mostly repeats.", "note": "This is one small glass. Its step scatters from glass to glass by 0.6 to 1.2 V, depending on the layer, so only the mean of many is a prediction. A state's shares are as our DFT code divides it among the atoms, and another division would give other shares.", "caution": "Some of these results are doubtful; see the notes after them.", "zero_of_the_shifts": "The blank only adds HfO₂ to HfO₂, which should shift nothing, yet its vacuum step lies 0.26 ± 0.05 V from that of the stack with no layer, for an unknown cause. So the zero of these shifts is unsure by about that much, and those from the blank were mostly more negative than the measured ones. This layer's mean shift is negative from the blank and positive from the stack with no layer, so the calculation doesn't show which way it moves a threshold.", "threshold_shift_of_all_cells_V": {"mean": -0.088, "standard_error": 0.086, "cells": 127, "mean_from_the_stack_with_no_layer": 0.173}, "r2SCAN": {"vacuum_step_hafnia_less_silica_eV": -1.269, "slab_gap_eV": 4.56, "highest_filled_state_shares": {"O": 0.95, "Si": 0.0, "Hf": 0.05, "Al": 0.0, "Tm": 0.0}, "lowest_empty_state_shares": {"O": 0.42, "Si": 0.0, "Hf": 0.57, "Al": 0.0, "Tm": 0.0}, "threshold_shift_V": 0.722, "largest_force_left_eV_per_angstrom": 0.122, "dopants": {"Al": {"effective_coordination_number": 4.05, "oxygen_bond_angstrom": 1.787, "share_of_its_oxygens_on_Si": 0.47, "share_of_its_oxygens_on_Hf": 0.47}, "Tm": {"effective_coordination_number": 4.86, "oxygen_bond_angstrom": 2.181, "share_of_its_oxygens_on_Si": 0.53, "share_of_its_oxygens_on_Hf": 0.47}}, "Si_O_Si_bridges": 42, "oxygens_on_one_Si": 13, "O_O_bonds": 0}, "structure_from_the_learned_potentials": {"cell_angstrom": [10.5, 10.5, 29.0], "elements": "O O Si Si O O O O O Si O O O Si Si Si O O Si O Si O O Si O Si O Si O O O O O O O Si Si O Si O Si Si Si O O O Si Si O Si O O O O Si O O Si O O O O O O Si O O O O O Si O Hf O O O O Hf Hf Hf O O O O O Hf O Hf O Hf O O O O Hf Hf O O Hf O O O Hf Hf Hf O O O O Hf O O Hf O O Hf Hf O O O O O O O O Hf O Hf O O O O Hf O O O Hf Hf O Hf O O Hf O O O Al O O Tm Tm O Al Tm O Tm O Al O O O O Al O", "tags": "01011100010100111110101100111011011000000010000101000001101110110101001122121222111121212111222212121112122211222112112212211112111212212221121211111111111111111111", "positions_angstrom": [[4.548, 9.423, 6.38], [9.836, 3.497, 9.435], [1.286, 8.733, 8.989], [0.296, 2.267, 9.923], [4.216, 1.471, 13.167], [3.613, 0.66, 10.674], [8.358, 1.677, 8.551], [8.595, 7.397, 7.844], [8.01, 4.345, 7.656], [4.645, 6.716, 10.313], [7.079, 8.586, 5.891], [9.995, 1.062, 10.633], [4.397, 6.359, 8.767], [4.321, 5.8, 7.271], [3.814, 8.438, 12.468], [3.853, 0.258, 12.223], [9.136, 9.012, 10.04], [7.887, 4.007, 14.084], [6.604, 4.79, 13.569], [0.946, 1.65, 8.533], [9.361, 7.542, 9.295], [2.76, 8.645, 8.302], [5.95, 1.361, 9.789], [4.177, 4.096, 12.012], [8.089, 6.135, 5.664], [7.242, 4.876, 6.311], [5.073, 9.592, 12.434], [4.382, 1.822, 9.852], [2.705, 9.661, 12.678], [6.336, 0.711, 5.409], [3.687, 7.878, 10.945], [4.317, 5.531, 11.334], [6.229, 2.314, 7.448], [8.793, 7.416, 16.748], [2.766, 4.044, 12.852], [0.662, 1.818, 6.922], [0.393, 9.435, 6.315], [3.767, 2.085, 8.382], [6.037, 2.273, 5.85], [2.039, 2.406, 6.346], [8.977, 3.139, 8.12], [6.831, 1.205, 8.448], [10.123, 9.971, 10.944], [0.237, 0.528, 6.016], [6.647, 10.227, 7.828], [4.456, 2.57, 5.71], [3.451, 2.866, 6.965], [7.458, 6.81, 11.337], [1.895, 8.942, 5.873], [1.391, 3.167, 12.663], [9.952, 2.892, 6.837], [6.951, 3.549, 5.339], [3.434, 4.455, 7.247], [9.718, 8.455, 5.721], [8.378, 7.651, 6.256], [4.238, 3.138, 10.732], [1.214, 2.995, 11.047], [3.227, 8.516, 6.728], [9.763, 9.936, 12.539], [0.311, 4.038, 13.587], [9.184, 9.503, 15.201], [3.613, 6.975, 6.4], [5.383, 3.848, 13.044], [6.184, 7.162, 10.391], [6.135, 9.835, 6.33], [8.691, 6.48, 10.316], [0.512, 7.299, 9.166], [7.078, 5.532, 12.232], [0.296, 9.447, 7.928], [5.799, 5.492, 6.705], [7.295, 1.931, 15.775], [1.122, 9.519, 10.406], [1.578, 0.012, 22.132], [5.413, 8.766, 21.652], [5.916, 5.566, 14.88], [0.21, 0.016, 23.604], [1.449, 6.993, 19.974], [9.415, 1.762, 23.232], [1.577, 7.012, 22.13], [9.415, 8.76, 23.234], [1.269, 3.47, 19.917], [6.635, 8.709, 15.292], [6.252, 5.465, 17.786], [9.464, 7.091, 19.578], [5.458, 7.015, 23.61], [7.921, 6.616, 18.331], [8.27, 0.012, 23.66], [5.331, 8.953, 19.413], [2.69, 1.762, 21.848], [5.411, 5.197, 19.629], [1.402, 5.249, 17.85], [4.459, 0.224, 18.826], [0.211, 7.015, 23.605], [8.27, 3.513, 23.659], [4.162, 8.761, 23.235], [6.827, 7.012, 22.136], [6.721, 6.799, 20.037], [0.163, 5.268, 21.647], [0.106, 8.419, 16.334], [7.938, 1.762, 21.848], [1.454, 8.492, 17.971], [6.709, 10.484, 19.998], [5.14, 4.374, 16.426], [1.578, 3.512, 22.131], [2.857, 10.366, 17.233], [8.269, 7.011, 23.661], [5.458, 0.014, 23.609], [7.939, 5.263, 21.847], [3.925, 8.567, 17.362], [2.685, 3.444, 18.156], [7.941, 8.762, 21.848], [5.459, 3.514, 23.611], [4.162, 5.262, 23.237], [9.74, 2.184, 18.588], [6.494, 3.452, 19.983], [4.163, 1.761, 23.237], [7.781, 9.461, 16.767], [3.506, 4.996, 19.182], [0.163, 8.767, 21.648], [5.412, 5.267, 21.653], [10.201, 3.983, 16.133], [0.21, 3.514, 23.603], [3.017, 3.513, 23.659], [3.986, 0.454, 15.83], [7.632, 3.23, 16.774], [6.013, 1.627, 19.045], [4.73, 3.017, 18.114], [6.827, 0.011, 22.137], [4.254, 7.27, 19.617], [7.022, 0.878, 17.183], [3.839, 6.046, 16.609], [3.018, 0.012, 23.659], [2.885, 6.899, 18.233], [0.163, 1.767, 21.646], [2.691, 8.763, 21.844], [9.506, 9.492, 18.035], [9.414, 5.262, 23.233], [6.826, 3.513, 22.136], [5.411, 1.768, 21.653], [0.218, 5.366, 19.547], [5.713, 2.682, 15.478], [3.017, 7.012, 23.658], [0.148, 8.789, 19.524], [2.69, 5.263, 21.846], [6.734, 0.791, 14.604], [6.687, 8.396, 18.057], [4.984, 1.279, 14.692], [1.384, 1.744, 13.362], [8.968, 1.81, 15.063], [0.147, 0.418, 14.272], [1.479, 4.991, 15.476], [1.03, 0.047, 20.029], [0.591, 1.733, 19.555], [4.879, 7.569, 15.497], [7.743, 7.964, 12.366], [7.646, 9.539, 13.556], [9.046, 4.872, 18.529], [9.199, 3.414, 17.525], [3.084, 3.7, 16.213], [1.281, 10.067, 15.878], [1.997, 1.562, 18.184], [1.093, 6.998, 15.518], [9.425, 3.51, 14.618], [3.908, 7.444, 13.687]]}, "structure_after_r2SCAN": {"cell_angstrom": [10.5, 10.5, 29.0], "elements": "O O Si Si O O O O O Si O O O Si Si Si O O Si O Si O O Si O Si O Si O O O O O O O Si Si O Si O Si Si Si O O O Si Si O Si O O O O Si O O Si O O O O O O Si O O O O O Si O Hf O O O O Hf Hf Hf O O O O O Hf O Hf O Hf O O O O Hf Hf O O Hf O O O Hf Hf Hf O O O O Hf O O Hf O O Hf Hf O O O O O O O O Hf O Hf O O O O Hf O O O Hf Hf O Hf O O Hf O O O Al O O Tm Tm O Al Tm O Tm O Al O O O O Al O", "tags": "01011100010100111110101100111011011000000010000101000001101110110101001122121222111121212111222212121112122211222112112212211112111212212221121211111111111111111111", "positions_angstrom": [[4.548, 9.423, 6.38], [9.834, 3.483, 9.445], [1.286, 8.733, 8.989], [0.32, 2.269, 9.908], [4.379, 1.309, 13.249], [3.548, 0.678, 10.715], [8.358, 1.677, 8.551], [8.595, 7.397, 7.844], [8.01, 4.345, 7.656], [4.694, 6.618, 10.331], [7.079, 8.586, 5.891], [10.046, 1.068, 10.68], [4.397, 6.359, 8.767], [4.321, 5.8, 7.271], [3.986, 8.355, 12.478], [3.877, 0.204, 12.229], [9.189, 9.037, 10.022], [8.282, 3.509, 13.78], [7.042, 4.411, 13.367], [0.946, 1.65, 8.533], [9.378, 7.558, 9.274], [2.76, 8.645, 8.302], [5.932, 1.285, 9.779], [4.394, 3.979, 12.028], [8.089, 6.135, 5.664], [7.242, 4.876, 6.311], [5.093, 9.561, 12.238], [4.376, 1.767, 9.843], [2.781, 9.529, 12.779], [6.336, 0.711, 5.409], [3.709, 7.735, 10.996], [4.474, 5.438, 11.399], [6.229, 2.314, 7.448], [9.506, 6.854, 16.574], [2.982, 3.847, 12.88], [0.662, 1.818, 6.922], [0.393, 9.435, 6.315], [3.767, 2.085, 8.382], [6.037, 2.273, 5.85], [2.039, 2.406, 6.346], [8.977, 3.139, 8.12], [6.831, 1.205, 8.448], [10.237, 9.968, 10.881], [0.237, 0.528, 6.016], [6.647, 10.227, 7.828], [4.456, 2.57, 5.71], [3.451, 2.866, 6.965], [7.531, 6.625, 11.301], [1.895, 8.942, 5.873], [1.61, 2.976, 12.508], [9.952, 2.892, 6.837], [6.951, 3.549, 5.339], [3.434, 4.455, 7.247], [9.718, 8.455, 5.721], [8.378, 7.651, 6.256], [4.35, 3.097, 10.708], [1.383, 2.972, 10.905], [3.227, 8.516, 6.728], [10.121, 9.691, 12.462], [0.537, 3.741, 13.451], [9.91, 9.035, 15.126], [3.613, 6.975, 6.4], [5.628, 3.65, 13.008], [6.247, 7.016, 10.384], [6.135, 9.835, 6.33], [8.776, 6.466, 10.278], [0.512, 7.299, 9.166], [7.369, 5.19, 12.011], [0.296, 9.447, 7.928], [5.799, 5.492, 6.705], [7.826, 1.375, 15.53], [1.231, 9.565, 10.357], [2.37, -0.695, 21.887], [6.205, 8.059, 21.408], [6.557, 5.224, 14.73], [1.002, -0.691, 23.36], [2.215, 6.309, 19.755], [10.207, 1.055, 22.987], [2.37, 6.305, 21.886], [10.207, 8.054, 22.99], [2.001, 2.791, 19.675], [7.34, 8.327, 15.312], [6.937, 4.86, 17.549], [10.234, 6.412, 19.327], [6.25, 6.308, 23.366], [8.651, 5.944, 18.111], [9.062, -0.695, 23.416], [6.004, 8.33, 19.191], [3.482, 1.055, 21.604], [6.133, 4.501, 19.392], [2.086, 4.63, 17.6], [5.106, -0.35, 18.721], [1.003, 6.308, 23.361], [9.062, 2.806, 23.414], [4.954, 8.054, 22.991], [7.619, 6.305, 21.892], [7.532, 6.011, 19.823], [0.955, 4.561, 21.403], [0.798, 7.808, 16.111], [8.73, 1.056, 21.604], [2.177, 7.776, 17.711], [7.446, 9.826, 19.733], [5.748, 3.927, 16.183], [2.37, 2.805, 21.886], [3.505, 9.746, 17.107], [9.061, 6.304, 23.417], [6.25, -0.693, 23.365], [8.731, 4.556, 21.603], [4.696, 8.01, 17.351], [3.383, 2.829, 17.908], [8.733, 8.055, 21.604], [6.251, 2.807, 23.366], [4.954, 4.555, 22.992], [10.426, 1.472, 18.387], [7.268, 2.777, 19.758], [4.955, 1.054, 22.993], [8.541, 8.935, 16.775], [4.197, 4.383, 18.935], [0.956, 8.06, 21.404], [6.204, 4.56, 21.409], [10.867, 3.221, 15.921], [1.002, 2.807, 23.359], [3.81, 2.806, 23.414], [4.64, -0.17, 15.708], [8.361, 2.684, 16.438], [6.657, 0.995, 18.889], [5.425, 2.466, 17.952], [7.619, -0.696, 21.893], [5.066, 6.562, 19.431], [7.654, 0.344, 16.957], [4.469, 5.574, 16.344], [3.81, -0.695, 23.415], [3.634, 6.255, 18.076], [0.955, 1.06, 21.402], [3.483, 8.056, 21.6], [10.272, 8.89, 17.928], [10.206, 4.555, 22.988], [7.618, 2.806, 21.892], [6.204, 1.061, 21.408], [0.941, 4.691, 19.302], [6.274, 2.189, 15.348], [3.809, 6.305, 23.414], [0.929, 8.094, 19.311], [3.482, 4.556, 21.602], [7.113, 0.342, 14.325], [7.446, 7.751, 17.953], [5.418, 0.852, 14.548], [1.693, 1.488, 13.06], [9.398, 1.221, 14.724], [0.914, -0.126, 14.079], [2.052, 4.392, 15.221], [1.863, -0.64, 19.766], [1.322, 1.049, 19.319], [5.565, 7.198, 15.347], [7.701, 7.701, 12.435], [8.29, 9.228, 13.594], [9.767, 4.184, 18.302], [9.882, 2.702, 17.322], [3.755, 3.157, 15.986], [1.99, 9.476, 15.736], [2.674, 0.952, 17.937], [1.61, 6.396, 15.142], [9.776, 2.989, 14.5], [4.336, 7.411, 13.69]]}, "notes_on_the_results": {"known_limit": "Where our DFT code holds a lanthanide's 4f shell in the core, it uses pslibrary's PAW files with an added f projector. That projector was set by agreement with VASP, so a repeat in VASP isn't wholly independent. "}, "run_times": ["melt and quench of 2 cells with the learned potential PET-MAD, 64 runs (164 atoms): 3,037 to 5,929 s each on 4 vCPUs (AMD EPYC, Intel Xeon).", "r²SCAN relaxation in our DFT code, 127 runs (164 atoms): 94 to 840 s each on 16 vCPUs (AMD EPYC, Intel Xeon).", "HSE06 single point in our DFT code, 4 runs (164 atoms): 530 to 1,198 s each on 16 vCPUs (AMD EPYC, Intel Xeon)."]}